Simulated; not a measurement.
{"formula": "NbCrB", "space_group": "Pnma", "property": "relaxed structure and formation energy", "method": {"name": "r²SCAN", "program": "dft", "known_error": "On alloys and other crystals with few anions or none in our tests, it missed measured formation enthalpies by 0.05 eV per atom and volumes by 1.5% on average. Its competing phases and elements may have used any of our builds. Put on one zero, their energies agreed within 0.13 meV per atom in nine of ten, but about one magnetic run in fifty ended in another state."}, "notes": ["A learned potential took the relaxation's first steps, and DFT finished it. No distortion of lower symmetry was looked for, except any that an order of spins or orbitals brings, so the crystal may be unstable against one.", "The hull is built from a list of measured and predicted phases of these elements, in the same method. Most of those were relaxed by a learned potential and then loosely by DFT, which in a few left the potential's cell as it was.", "In our tests the cohesive energies of 22 transition metals missed by 0.4 eV per atom on average, and a compound carries its elements' errors in proportion.", "The states at the Fermi level are averaged over about 0.1 eV.", "The formation energy is relative to bcc Nb, antiferromagnetic bcc Cr and α-rhombohedral B.", "Our list of phases has no other structure of this formula, so none was compared.", "r²SCAN puts the magnetic metals Cr, Fe and Co too low in energy beside many of their compounds, so one that has been made can seem unstable, most of all where that element is among its competing phases. In our tests, the formation energies of CoSb, Co₂P, Zr₂Co, HfCo₂, FeGe, FeSi and Cr₃Si lay about 0.1 to 0.2 eV per atom above measured ones, but those of Pt's alloys with Cr or Fe (CrPt₃, FePt, FePt₃ and Fe₃Pt) lay about as far below."], "values": {"formation_energy_eV_per_atom": -0.481, "energy_above_hull_meV_per_atom": 86, "cohesive_energy_eV_per_atom": 5.85, "band_gap_eV": 0.0, "states_at_fermi_level_per_eV_per_atom": 0.4, "unenhanced_sommerfeld_coefficient_mJ_per_K2_per_mol_of_atoms": 0.93, "density_g_per_cm3": 7.53, "volume_Å3_per_atom": 11.44, "magnetic_order": "none", "dimensions_of_bonding": 3, "is_polar": false, "nearest_neighbours_Å": {"Cr–B": 2.2, "Nb–B": 2.4}, "neighbours": {"Nb": "5 B (2 at 2.40, 2 at 2.42 and 1 at 2.62 Å), 6 Cr at 2.67 to 2.94 Å and 6 Nb (2 at 2.98, 2 at 3.14 and 2 at 3.22 Å)", "Cr": "4 B (2 at 2.20, 1 at 2.30 and 1 at 2.36 Å), 2 Cr at 2.38 Å and 6 Nb at 2.67 to 2.94 Å [CrB₄ tetrahedron, angles 91 to 120°]", "B": "4 Cr (2 at 2.20, 1 at 2.30 and 1 at 2.36 Å) and 5 Nb (2 at 2.40, 2 at 2.42 and 1 at 2.62 Å)"}, "lowest_mixture_of_other_formulas": [{"formula": "NbB", "space_group": "Cmcm", "share_of_atoms": 0.667, "formation_energy_eV_per_atom": -0.851, "structure_is_from": "the Materials Project"}, {"formula": "Cr", "share_of_atoms": 0.333}], "energy_above_that_mixture_meV_per_atom": 86}, "structure": {"cell": {"a": 6.016, "b": 3.14, "c": 7.269}, "sites": [["Nb", "4c", 0.0374, 0.25, 0.1711], ["Cr", "4c", 0.1323, 0.25, 0.5561], ["B", "4c", 0.2622, 0.25, 0.8629]], "relaxed_in": "r²SCAN", "before_relaxation": {"source": "a calculated one from the Open Quantum Materials Database", "space_group": "Pnma", "cell": {"a": 6.029, "b": 3.153, "c": 7.296}, "sites": [["Nb", "4c", 0.0354, 0.25, 0.1713], ["Cr", "4c", 0.1315, 0.25, 0.5555], ["B", "4c", 0.2632, 0.25, 0.8617]]}}, "notes_on_the_results": {"notes": ["The relaxed crystal is itself among the listed phases, one from OQMD.", "No lower state came from starting with parallel or opposed spins."]}, "run_times": {"relaxation_and_ground_state": ["The learned potential PET-OMat, first guess at the structure, which DFT may not use (12 atoms): 7 s on 4 vCPUs (AMD EPYC).", "r²SCAN single point, 2 runs (12 atoms): 7 s (72 k-points, spin-polarised) and 21 s (660 k-points) on 4 vCPUs.", "r²SCAN relaxation (12 atoms, 280 k-points, 6 steps): 28 s on 4 vCPUs (Intel Xeon 6975P-C).", "r²SCAN relaxation (12 atoms, 660 k-points, 4 steps): 3 s on one H100 GPU.", "r²SCAN single point, 17 runs (spin-polarised, light settings): from 7 s (12 atoms, 320 k-points) to 32 s (24 atoms, 192 k-points) on 16 vCPUs (AMD EPYC), summing to 4.7 min.", "r²SCAN single point, 2 runs (12 atoms, light settings): 13 s (320 k-points) and 15 s (384 k-points) on 4 vCPUs (AMD EPYC).", "r²SCAN relaxation, 2 runs (12 atoms, 240 k-points, spin-polarised, 10 steps): 41 to 44 s each on 16 vCPUs (AMD EPYC).", "r²SCAN single point with band energies (12 atoms, 320 k-points, bands at 276 k-points): 51 s on 4 vCPUs (Intel Xeon Platinum 8259CL).", "Together these used 1.8 vCPU-hours and 3 s of an H100."]}}